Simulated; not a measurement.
{"formula": "Ti2GaC", "space_group": "P6_3/mmc", "property": "pair of antisites", "of": {"defect": "Ga and Ti on each other's sites", "charge": 0}, "method": {"name": "r²SCAN supercell, relaxed in a fixed cell", "program": "dft", "known_error": "It wasn't checked against measurement; in seven tests a larger cell changed it by up to 0.34 eV, and may change it by more where the two atoms aren't neighbours or leave their sites."}, "notes": ["Two nearby atoms of unlike elements, from among Ga and Ti, were exchanged in a supercell of 96 atoms that repeats every 10.6 Å, and all atoms were relaxed in the fixed cell."], "values": {"energy_to_exchange_two_nearby_atoms_eV": 4.5}, "structure": {"cell": {"a": 3.068, "c": 13.356}, "sites": [["Ti", "4f", "1/3", "2/3", 0.5855], ["Ga", "2c", "1/3", "2/3", 0.25], ["C", "2a", 0, 0, 0]], "relaxed_in": "r²SCAN", "starting_structure": "a calculated one from the Materials Project"}, "ground_state": {"method": "r²SCAN", "program": "dft", "energy_above_hull_meV_per_atom": 0, "magnetic_order": "none"}, "notes_on_the_results": {"notes": ["The pair is Ga–Ti (2.82 Å), whose exchange takes 4.50 eV.", "The mean distance to the atoms that were nearest to each site goes from 2.95 to 2.93 Å with Ti on Ga's site and from 2.11 to 2.17 Å with Ga on Ti's site.", "The exchanged atoms' moments: Ti +0.9 μB, against +0.0 on its own site. Each is counted in a sphere whose size follows the atom's shortest bond, so part of a change can come from that. It has a moment of 2.04 μB.", "A learned potential (PET-OMat) gave DFT its first guess, and found no other low minimum by pushing the atoms around this pair, leaving aside any in which it goes back."]}, "run_times": {"this_property": ["The learned potential PET-OMat, relaxations of a supercell with an antisite pair (96 atoms, 1 defect position): 23 s on 16 vCPUs (AMD EPYC).", "r²SCAN relaxation in a fixed cell, 3 runs (96 atoms, 18 k-points): from 9.1 min (4 steps) to 79 min (spin-polarised, 6 steps) on 16 vCPUs (AMD EPYC), summing to 97 min.", "r²SCAN single point (96 atoms, 18 k-points, spin-polarised): 13 min on 16 vCPUs (Intel Xeon).", "r²SCAN single point, 2 runs (8 atoms): 4 s (216 k-points) and 13 s (2,160 k-points) on 4 vCPUs (Intel Xeon).", "r²SCAN single point (96 atoms, 180 k-points, spin-polarised): 74 min on 32 vCPUs (Intel Xeon).", "Together these used 69 vCPU-hours.", "Its runs, timed or not, include those on the perfect crystal."]}}